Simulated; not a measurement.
{"formula": "Co3S4", "space_group": "Fd-3m", "property": "refractive index and optical absorption", "method": {"name": "r²SCAN by independent particles, moved to HSE06's gap, without excitons, local fields, phonons or spin–orbit coupling", "program": "dft", "known_error": "We have no test on magnets, and in our tests on 54 other crystals with direct gaps over 1.2 eV, it missed the refractive index measured below the gap by 3% on average."}, "notes": ["HSE06 can open a false gap in a magnetic chalcogenide, pnictide or intermetallic compound of V, Cr, Fe, Co or Ni that is really a metal, or make a real gap far too wide: in one of our tests three times the measured one.", "The onsets share the error of HSE06's gap. In our tests on 44 magnetic insulators of 3d metals, HSE06 missed the measured gap, mostly an edge of absorption, by 0.7 eV on average, and was usually too wide.", "The remaining notes are on the crystal's structure and ground state.", "r²SCAN's large moments can open a gap in a chalcogenide or pnictide of Fe, Co or Ni that is really a metal, as FeSe is, though a real gap may also be over twice as wide.", "r²SCAN can choose the wrong magnetic order, or give one to a crystal that really has none."], "caution": "Some of these results are doubtful; see the notes after them.", "structure": {"origin_choice": 2, "cell": {"a": 9.446}, "sites": [["Co", "8a", 0.125, 0.125, 0.125], ["Co", "16d", 0.5, 0.5, 0.5], ["S", "32e", 0.2618, 0.2618, 0.2618]], "relaxed_in": "r²SCAN", "starting_structure": "a measured one from the Crystallography Open Database"}, "values": {"refractive_index_at_long_wavelengths": 3.77, "electronic_permittivity": 14.2, "refractive_index_at_589_nm": 5.98, "abbe_number": null, "onset_of_direct_absorption_at_1_per_μm_eV": 2.1, "onset_above_band_gap_eV": 0.52, "onset_of_direct_absorption_at_10_per_μm_eV": 2.18, "direct_absorption_at_589_nm_per_μm": 3.5, "efficiency_of_an_ideal_solar_cell_0.5_μm_thick_by_direct_absorption_percent": 14.4}, "ground_state": {"method": "r²SCAN", "program": "dft", "energy_above_hull_meV_per_atom": 0, "magnetic_order": "antiferromagnetic"}, "notes_on_the_results": {"notes": ["Every transition is moved up by 1.49 eV, which makes the least direct gap 2.10 eV, as in HSE06. The band gap in HSE06 is 1.58 eV, and without phonons nothing is absorbed between the two.", "The transition across r²SCAN's least direct gap, at W, is weak: its Kane energy 2|p|²/m is 0.10 eV, as a mean over polarisations. No transition at that point up to 3.0 eV higher has a mean Kane energy of 1 eV. But absorption is strong just above that gap, so the transition across the least direct gap doesn't describe the edge.", "Up to 9 eV, the mean ε₂, smoothed, has peaks of 43 at 2.4 eV, 14 at 4.3 eV and 12 at 5.4 eV.", "Light of 589 nm lies above the direct gap, so the index there is the real part of a complex one, which we haven't tested and which can change fast with the wavelength. The index doesn't rise from 656 nm to 486, where it is 4.89 and 3.63, so it has no Abbe number.", "Sunlight (AM1.5G) offers 26.2 mA/cm² above the band gap of 1.58 eV, of which a film 500 nm thick on a mirror, with no reflection at its front, absorbs 12.4. With only the radiative loss of a perfect absorber with that gap, a film's efficiency would be 14.4%. That counts only direct absorption. With so indirect a gap a real film also absorbs with a phonon's help, as silicon does, and could be far more efficient. That is as uncertain as the absorption near the edge.", "The shift exceeds the gap that it corrects, so the strength of the absorption near the edge is uncertain. Where that absorption is strong, the index is uncertain too, even at long wavelengths. In a magnet one shift for all transitions is crude, and those within an ion's own shell, which colour many such crystals, are missing."]}, "run_times": {"this_property": ["HSE06 single point with band energies (14 atoms, 3×3×3 k-mesh, bands at 3 k-points, spin-polarised): 67 s on 16 vCPUs (AMD EPYC).", "r²SCAN single point with independent-particle optics, 2 runs (14 atoms, 6×6×6 k-mesh, spin-polarised): 33 s (1 k-point for the optics, 49 empty bands) and 5.1 min (75 empty bands) on 4 vCPUs (AMD EPYC).", "Together these used 40 vCPU-minutes."]}}